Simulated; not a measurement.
{"formula": "Y4Mn5ZrO15", "space_group": "P1", "property": "effective masses", "method": {"name": "r²SCAN+U without spin–orbit coupling or phonons, as the bare bands' conductivity masses, averaged over each edge's carriers at 300 K", "program": "The DFT code and BoltzTraP2 26.3.1"}, "notes": ["A carrier's mass is the harmonic mean over directions.", "The distance to the next band is the least at one k-point, among the states within 0.1 eV of the edge.", "The moments are held in their order, which a real crystal may have lost at 300 K. Another order, even of nearly the same energy, can halve or double a heavy mass.", "Values are capped at 50 mₑ. A heavier mass is only rough, and the interpolation's noise can make it far too light.", "The calculated cell is nearly 10 copies of a smaller one. That folds the bands, so the next band can be the same one, brought from another wavevector.", "These masses can depend strongly on the U, and with the same U two codes differed by a quarter in one of our tests. Real carriers in such a crystal may hop as small polarons, which are left out.", "The remaining notes are on the crystal's structure and ground state.", "In our tests on oxides, the gap in r²SCAN with a U missed measured ones by 0.5 eV on average, and was about as often too wide as too narrow.", "r²SCAN+U can choose the wrong magnetic order, or give one to a crystal that really has none."], "caution": "Some of these results are doubtful; see the notes after them.", "structure": {"cell": {"a": 6.156, "b": 9.402, "c": 11.892, "alpha": 93.38, "beta": 104.8, "gamma": 109.2}, "sites": [["Y", "1a", 0, 0, 0], ["Y", "1a", 0.0716, 0.6917, 0.4555], ["Y", "1a", 0.1676, 0.3898, 0.9487], ["Y", "1a", 0.2987, 0.1029, 0.4964], ["Y", "1a", 0.5989, 0.1994, 0.9999], ["Y", "1a", 0.6767, 0.8927, 0.4668], ["Y", "1a", 0.7833, 0.5988, 0.9709], ["Y", "1a", 0.9029, 0.3062, 0.5062], ["Mn", "1a", 0.0687, 0.2495, 0.2284], ["Mn", "1a", 0.1036, 0.1294, 0.7279], ["Mn", "1a", 0.2678, 0.6484, 0.2164], ["Mn", "1a", 0.3215, 0.5554, 0.725], ["Mn", "1a", 0.4722, 0.0431, 0.2332], ["Mn", "1a", 0.5091, 0.9435, 0.7267], ["Mn", "1a", 0.6674, 0.4433, 0.2242], ["Mn", "1a", 0.6803, 0.3536, 0.729], ["Mn", "1a", 0.8588, 0.849, 0.2271], ["Mn", "1a", 0.892, 0.7485, 0.7196], ["Zr", "1a", 0.3623, 0.7938, 0.9494], ["Zr", "1a", 0.4717, 0.4918, 0.447], ["O", "1a", 0.0153, 0.7946, 0.9013], ["O", "1a", 0.0331, 0.3521, 0.7257], ["O", "1a", 0.1262, 0.0443, 0.2076], ["O", "1a", 0.1583, 0.2791, 0.3954], ["O", "1a", 0.1791, 0.6205, 0.0429], ["O", "1a", 0.2102, 0.1661, 0.8936], ["O", "1a", 0.2391, 0.5223, 0.5596], ["O", "1a", 0.2575, 0.7559, 0.7485], ["O", "1a", 0.3553, 0.4407, 0.253], ["O", "1a", 0.3656, 0.6684, 0.391], ["O", "1a", 0.3843, 0.9881, 0.0661], ["O", "1a", 0.3937, 0.9, 0.5618], ["O", "1a", 0.4012, 0.5893, 0.8885], ["O", "1a", 0.428, 0.1453, 0.7073], ["O", "1a", 0.5577, 0.8625, 0.2558], ["O", "1a", 0.5536, 0.421, 0.0606], ["O", "1a", 0.5699, 0.0973, 0.3992], ["O", "1a", 0.5938, 0.344, 0.5639], ["O", "1a", 0.6072, 0.9835, 0.895], ["O", "1a", 0.6491, 0.5501, 0.7533], ["O", "1a", 0.7266, 0.2444, 0.2065], ["O", "1a", 0.7255, 0.8085, 0.06], ["O", "1a", 0.7653, 0.4622, 0.3902], ["O", "1a", 0.7768, 0.6899, 0.541], ["O", "1a", 0.7786, 0.3669, 0.8923], ["O", "1a", 0.8251, 0.9543, 0.7193], ["O", "1a", 0.9245, 0.6495, 0.2337], ["O", "1a", 0.9881, 0.8927, 0.3916], ["O", "1a", 0.9966, 0.2326, 0.0643], ["O", "1a", 0.9934, 0.1078, 0.5643]], "relaxed_in": "r²SCAN+U (U = 1.7 eV on Mn)", "starting_structure": "a calculated one from the Materials Project"}, "values": {"electron_mass_mₑ": 4.0, "electron_masses_by_direction_mₑ": {"along a": 1.3, "at 17° from the normal to the ac plane": "over 50", "at 8° from the normal to the ab plane": "over 50"}, "electron_density_of_states_mass_mₑ": 4.5, "effective_density_of_conduction_states_at_300_K_per_cm3": 2.4e+20, "distance_to_the_next_conduction_band_of_its_spin_eV": 0.04, "hole_mass_mₑ": 6.1, "hole_masses_by_direction_mₑ": {"along a": 2.2, "at 9° from the normal to the ab plane": 35, "normal to the ac plane": "over 50"}, "hole_density_of_states_mass_mₑ": 4.7, "effective_density_of_valence_states_at_300_K_per_cm3": 2.5e+20, "distance_to_the_next_valence_band_of_its_spin_eV": 0.07}, "ground_state": {"method": "r²SCAN+U", "program": "dft", "energy_above_hull_meV_per_atom": 18, "magnetic_order": "antiferromagnetic"}, "notes_on_the_results": {"notes": ["Electrons: 1.33 mₑ along a, 370 at 17° from the normal to the ac plane and 750 at 8° from the normal to the ab plane, with a harmonic mean of 3.98. Their density-of-states mass, with all bands and valleys, is 4.50 mₑ. At the edge's own wavevector, the next band of its spin lies 0.11 eV higher. Among the states within 0.1 eV of the edge, that vertical distance falls to about 0.04 eV.", "Holes: 2.17 mₑ along a, 34.7 at 9° from the normal to the ab plane and 1000 normal to the ac plane, with a harmonic mean of 6.11. Their density-of-states mass, with all bands and valleys, is 4.68 mₑ. At the edge's own wavevector, the next band of its spin lies 0.10 eV lower. Among the states within 0.1 eV of the edge, that vertical distance falls to about 0.07 eV.", "The gap of these bands, 0.50 eV, is well under HSE06's, 1.41, but HSE06 can overstate the gaps of such compounds, so either may be the nearer.", "The real crystal may be a metal, without these band edges."], "on_the_method": {"known_error": "We have no test on magnets or on bands as narrow as its electrons' and holes', whose masses depend strongly on the functional and the U, and whose real carriers often hop as small polarons."}}, "run_times": {"this_property": ["r²SCAN+U single point with band energies, 7 runs (100 atoms, 36 k-points, spin-polarised): from 15 min (bands at 30 k-points) to 53 min (bands at 160 k-points) on 16 vCPUs (Intel Xeon), summing to 4.0 h.", "BoltzTraP2, band interpolation and Boltzmann transport (100 atoms, 16 bands, 224 irreducible k-points): 3 s on 4 vCPUs (Intel Xeon).", "Together these used 64 vCPU-hours."]}}